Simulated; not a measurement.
{"formula": "AlNb3(PO4)6", "space_group": "R3", "property": "refractive index and optical absorption", "method": {"name": "r²SCAN by independent particles, moved to HSE06's gap, without excitons, local fields, phonons or spin–orbit coupling", "program": "dft", "known_error": "In our tests on 54 crystals with direct gaps over 1.2 eV, it missed the refractive index measured below the gap by 3% on average, while Abbe numbers were about a quarter too high, and absorption near the edge was often only half the measured."}, "notes": ["The onsets share the error of HSE06's gap. In our tests on 35 oxides of early transition metals to which it gave over 4 eV, HSE06's gap was always wider than the measured one, mostly an edge of absorption, by 1.0 eV on average.", "Coordinates of k are in the reciprocal axes of the conventional cell.", "The remaining notes are on the crystal's structure and ground state.", "In a wide-gap oxide of Ti, V, Nb, Ta, Mo or W, the gap in r²SCAN is typically 0 to 15% below the measured edge of absorption, by our tests."], "values": {"refractive_index_at_long_wavelengths": 1.77, "electronic_permittivity": 3.14, "refractive_index_at_589_nm": 1.81, "refractive_index_at_589_nm_by_polarisation": {"across c": 1.82, "along c": 1.8}, "birefringence_at_long_wavelengths": 0.016, "birefringence_at_589_nm": 0.019, "abbe_number": 25, "onset_of_direct_absorption_at_1_per_μm_eV": 4.58, "onset_above_band_gap_eV": 0.08, "onset_of_direct_absorption_at_10_per_μm_eV": 4.68, "direct_absorption_at_589_nm_per_μm": 0, "efficiency_of_an_ideal_solar_cell_0.5_μm_thick_by_direct_absorption_percent": 0.0}, "structure": {"cell": {"a": 8.595, "c": 22.054}, "sites": [["Al", "3a", 0, 0, 0.0007], ["Nb", "3a", 0, 0, 0.2183], ["Nb", "3a", 0, 0, 0.4995], ["Nb", "3a", 0, 0, 0.7163], ["P", "9b", 0.0046, 0.728, 0.1048], ["P", "9b", 0.015, 0.2958, 0.6089], ["O", "9b", 0.0182, 0.1979, 0.2658], ["O", "9b", 0.0413, 0.8443, 0.0506], ["O", "9b", 0.0322, 0.2003, 0.5522], ["O", "9b", 0.036, 0.8299, 0.764], ["O", "9b", 0.1645, 0.697, 0.116], ["O", "9b", 0.1664, 0.4679, 0.3297], ["O", "9b", 0.164, 0.6919, 0.8302], ["O", "9b", 0.1802, 0.4722, 0.6181]], "relaxed_in": "r²SCAN", "starting_structure": "a calculated one from the Materials Project"}, "ground_state": {"method": "r²SCAN", "program": "dft", "energy_above_hull_meV_per_atom": 0, "magnetic_order": "none"}, "notes_on_the_results": {"notes": ["Every transition is moved up by 1.10 eV, which makes the least direct gap 4.54 eV, as in HSE06. The band gap in HSE06 is 4.50 eV, and without phonons nothing is absorbed between the two.", "The transition across r²SCAN's least direct gap, at the zone-boundary point k = (0, 0, 1.5), is weak: its Kane energy 2|p|²/m is 0.04 eV, as a mean over polarisations (0.00 across c and 0.12 along c). The first transition at that point whose mean Kane energy is 1 eV or more lies 1.18 eV higher.", "Up to 12 eV, the mean ε₂, smoothed, has peaks of 4.1 at 5.7 eV and 1.7 at 10.4 eV."]}, "run_times": {"this_property": ["HSE06 single point with band energies (34 atoms, 16 k-points, bands at 3 k-points): 63 s on 16 vCPUs (AMD EPYC).", "r²SCAN single point with independent-particle optics, 2 runs (34 atoms, 50 k-points): 18 s (1 k-point for the optics, 68 empty bands) and 3.3 min (116 empty bands) on 16 vCPUs (AMD EPYC).", "Together these used 74 vCPU-minutes."]}}